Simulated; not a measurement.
{"formula": "Zr2AlSi3", "space_group": "Amm2", "property": "electric field gradients and quadrupole couplings", "method": {"name": "r²SCAN", "program": "dft", "known_error": "In our tests on 74 crystals, 83 quadrupole couplings of various elements lay typically 10% from the measured ones, and within 25% four times in five, though small ones can be far off."}, "notes": ["The gradients are for atoms at rest. Vzz is the tensor's principal value of largest size. A coupling is the size of eQVzz/h, for the isotope's tabulated quadrupole moment Q (Stone, IAEA, INDC(NDS)-0833, 2021). A site's number counts its element's sites in the structure's order."], "structure": {"cell": {"a": 3.709, "b": 3.774, "c": 14.649}, "sites": [["Zr", "2a", 0, 0, 0], ["Zr", "2b", 0.5, 0, 0.1987], ["Al", "2a", 0, 0, 0.3493], ["Si", "2a", 0, 0, 0.6549], ["Si", "2b", 0.5, 0, 0.5442], ["Si", "2b", 0.5, 0, 0.8501]], "relaxed_in": "r²SCAN", "starting_structure": "a guess, made by putting other elements into another crystal's structure, and relaxing or resizing it with learned potentials"}, "values": {"sites": {"Zr1": {"Vzz_1e21_V_per_m2": -1.2, "asymmetry": 0.0, "isotope": "91Zr", "quadrupole_coupling_size_MHz": 5.09, "highest_NQR_line_MHz": 1.53}, "Zr2": {"Vzz_1e21_V_per_m2": 1.96, "asymmetry": 0.41, "isotope": "91Zr", "quadrupole_coupling_size_MHz": 8.32, "highest_NQR_line_MHz": 2.42}, "Al": {"Vzz_1e21_V_per_m2": -1.61, "asymmetry": 0.01, "Vzz_axis": "along c", "isotope": "27Al", "quadrupole_coupling_size_MHz": 5.69, "highest_NQR_line_MHz": 1.71}, "Si1": {"Vzz_1e21_V_per_m2": 3.86, "asymmetry": 0.69}, "Si2": {"Vzz_1e21_V_per_m2": 4.34, "asymmetry": 0.64}, "Si3": {"Vzz_1e21_V_per_m2": -1.1, "asymmetry": 0.11}}}, "ground_state": {"method": "r²SCAN", "program": "dft", "energy_above_hull_meV_per_atom": 19, "magnetic_order": "none"}, "notes_on_the_results": {"notes": ["By Löwdin's projections, Al's p orbital along the axis of Vzz holds 0.83 electrons, and the two across it 0.65 each on average. These counts move charge from anions to cations, so they compare only between sites with like neighbours, and to about 0.03 electron. In our tests an imbalance of under 0.2 electron followed the gradient poorly.", "At Zr1, Zr2, Si1, Si2 and Si3, a coarser mesh of k-points may change the gradient by up to a quarter, or by 0.04 × 10²¹ V/m² where it is small."]}, "run_times": {"this_property": ["r²SCAN single point with electric field gradients (6 atoms, 3,840 k-points): 18 s on 16 vCPUs (AMD EPYC).", "r²SCAN single point with electric field gradients (6 atoms, 1,728 k-points): 30 s on 4 vCPUs (AMD EPYC).", "r²SCAN single point (6 atoms, 896 k-points): 24 s on 4 vCPUs (AMD EPYC).", "Together these used 8.4 vCPU-minutes."]}}